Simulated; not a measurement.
{"formula": "Ge2O3F2", "space_group": "P-1", "property": "relaxed structure and formation energy", "method": {"name": "r²SCAN", "program": "dft", "known_error": "On oxides and halides in our tests, it missed measured formation enthalpies by 0.07 eV per atom and volumes by 1% on average. Its competing phases and elements may have used any of our builds. Put on one zero, their energies agreed within 0.13 meV per atom in nine of ten, but about one magnetic run in fifty ended in another state."}, "notes": ["A learned potential took the relaxation's first steps, and DFT finished it. No distortion of lower symmetry was looked for, except any that an order of spins or orbitals brings, so the crystal may be unstable against one.", "The hull is built from a list of measured and predicted phases of these elements, in the same method. Most of those were relaxed by a learned potential and then loosely by DFT, which in a few left the potential's cell as it was.", "A label such as Ge1 counts that element's sites, in the structure's order.", "The formation energy is relative to diamond Ge, O₂ molecules and F₂ molecules.", "Our list of phases has no other structure of this formula, so none was compared.", "The gap in r²SCAN is typically 20 to 30% too narrow, by our tests."], "values": {"formation_energy_eV_per_atom": -1.984, "energy_above_hull_meV_per_atom": 89, "cohesive_energy_eV_per_atom": 4.56, "band_gap_eV": 2.26, "gap_is_direct": false, "least_direct_gap_eV": 2.55, "density_g_per_cm3": 5.62, "volume_Å3_per_atom": 9.77, "magnetic_order": "none", "dimensions_of_bonding": 3, "is_polar": false, "nearest_neighbours_Å": {"Ge–O": 1.73, "Ge–F": 1.83}, "neighbours": {"Ge1": "4 O (1 at 1.73, 2 at 1.86 and 1 at 1.92 Å) and 2 F at 1.95 and 2.08 Å [GeO₄F₂ octahedron, uneven bonds, angles 80 to 104°]", "Ge2": "4 O at 1.77 to 1.93 Å and 2 F at 1.83 and 1.90 Å [GeO₄F₂ octahedron, angles 83 to 95°]", "O1 and O2": "3 Ge at 1.86 to 1.93 Å", "O3": "2 Ge at 1.73 and 1.77 Å (130° apart)", "F1": "2 Ge at 1.90 and 1.95 Å (137° apart)", "F2": "2 Ge at 1.83 and 2.08 Å (138° apart)"}, "shortest_distances_of_other_pairs_Å": {"Ge–Ge": 2.86}, "lowest_mixture_of_other_formulas": [{"formula": "GeO2", "space_group": "P4_2/mnm", "share_of_atoms": 0.643, "formation_energy_eV_per_atom": -1.818, "structure_is_from": "the Materials Project"}, {"formula": "GeF4", "space_group": "Cmce", "share_of_atoms": 0.357, "formation_energy_eV_per_atom": -2.532, "structure_is_from": "our own calculations"}], "energy_above_that_mixture_meV_per_atom": 89}, "structure": {"cell": {"a": 4.57, "b": 5.103, "c": 6.405, "alpha": 101.47, "beta": 109.45, "gamma": 93.33}, "sites": [["Ge", "2i", 0.088, 0.2324, 0.19], ["Ge", "2i", 0.4093, 0.2987, 0.7919], ["O", "2i", 0.1234, 0.1164, 0.8959], ["O", "2i", 0.2873, 0.6262, 0.9039], ["O", "2i", 0.3206, 0.5421, 0.303], ["F", "2i", 0.0981, 0.2371, 0.4977], ["F", "2i", 0.4757, 0.0324, 0.294]], "relaxed_in": "r²SCAN", "before_relaxation": {"source": "a calculated one from the Open Quantum Materials Database", "space_group": "P-1", "cell": {"a": 4.581, "b": 5.071, "c": 6.425, "alpha": 102.66, "beta": 109.07, "gamma": 93.68}, "sites": [["Ge", "2i", 0.0883, 0.2383, 0.1918], ["Ge", "2i", 0.4091, 0.2936, 0.7899], ["O", "2i", 0.1192, 0.1178, 0.8948], ["O", "2i", 0.2909, 0.6275, 0.9044], ["O", "2i", 0.3184, 0.5561, 0.31], ["F", "2i", 0.0908, 0.2389, 0.4978], ["F", "2i", 0.482, 0.0465, 0.2984]]}}, "notes_on_the_results": {"notes": ["Through its 4 O and 2 F, each Ge shares an edge with 1 Ge, and corners with 7 Ge (Ge–O/F–Ge 124 to 138°).", "The GeF₄ in the mixture lies 4 meV per atom below a measured form, which is in space group I-43m (COD 1530188).", "No moments survive from a start with parallel spins.", "The band gap is indirect, from a point near k = (0.1, −0.37, 0.48) to Γ. The least direct gap lies at Γ. Here k is in the reciprocal axes of the conventional cell."]}, "run_times": {"relaxation_and_ground_state": ["The learned potential PET-MAD, first guess at the structure, which DFT may not use (14 atoms): 12 s on 4 vCPUs (AMD EPYC).", "r²SCAN single point (14 atoms, 75 k-points, spin-polarised): 16 s on 4 vCPUs (AMD EPYC).", "r²SCAN single point (14 atoms, 280 k-points): 11 s on 16 vCPUs (AMD EPYC).", "r²SCAN relaxation (14 atoms, 75 k-points, 6 steps): 9 s on 16 vCPUs (Intel Xeon).", "r²SCAN single point with band energies (14 atoms, 75 k-points, bands at 197 k-points): 11 s on 16 vCPUs (AMD EPYC).", "r²SCAN single point with band energies, 2 runs (14 atoms, 75 k-points): 11 s (bands at 15 k-points) and 12 s (bands at 22 k-points) on 4 vCPUs (AMD EPYC).", "Together these used 12 vCPU-minutes."]}}